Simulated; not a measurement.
{"formula": "Sr2Ag4ZnIn3", "space_group": "P-4m2", "property": "optical response and colour of a metal", "method": {"name": "r²SCAN", "program": "dft", "known_error": "In our tests on 21 metals, its reflectance near 633 nm missed the measured one by 4 percentage points in the median, but by 19 to 28 in copper, TiN and AuAl₂, and in an earlier test by 38 in VN."}, "notes": ["The spectrum is that of independent particles, without local fields or spin–orbit coupling. The free electrons' damping isn't calculated, but taken as 0.1 eV. The transitions between bands are smeared by 0.1 eV, and their lifetimes, which would smooth peaks and dips, are left out.", "A reflectance is a flat surface's at normal incidence, and the colour is that of its mirror reflection in daylight. They and ε are means over polarisations. The film is free-standing and has that mean ε, and the sunlight is AM1.5G. The sphere is far smaller than the wavelength, and a value for a range is a mean over photon energy.", "r²SCAN puts the filled d bands of Ag too high, so any transitions from them begin too low, in a true metal by some tenths of an eV.", "The lowest plasmon is taken as the first energy at which ε₁ rises through zero with an ε₂ under 2, or under 5 if that zero is sharp. The strongest peak of energy loss can lie far higher. Over 8 eV ε₁ often grazes zero, so the plasmon can be many eV wide, and another zero could have counted. Its energy hasn't been tested against measurement."], "values": {"unscreened_plasma_energy_of_free_electrons_eV": 5.23, "least_unscreened_plasma_energy_over_polarisations_eV": 4.37, "polarisation_of_plasmon_and_onset": "across c", "lowest_plasmon_eV": 9.49, "interband_onset_eV": null, "reflectance_percent": {"450 nm": 68, "550 nm": 77, "633 nm": 76, "650 nm": 77}, "permittivity_at_633_nm": {"ε1": -15, "ε2": 10}, "interband_ε2": {"0.5 eV": 67, "0.75 eV": 46, "1 eV": 29, "1.25 eV": 24, "1.5 eV": 21, "2 eV": 9.5, "3 eV": 3.5, "5 eV": 4.1}, "plasmonic_quality_−ε1/ε2_at_633_nm": 1.4, "colour_CIELAB": {"L*": 90, "a*": -3, "b*": 7, "C*": 7}, "sunlight_absorbed_by_an_opaque_piece_percent": 25, "daylight_through_a_10_nm_film_percent": 39, "width_of_hyperbolic_range_eV": 0.0, "absorption_of_a_small_sphere_in_water_um2_per_um3": {"400 to 700 nm": 36, "700 to 1350 nm": 3.6}, "mean_interband_ε2_from_800_to_2500_nm": 34}, "structure": {"cell": {"a": 4.653, "c": 11.375}, "sites": [["Sr", "2g", 0, 0.5, 0.2528], ["Ag", "1a", 0, 0, 0], ["Ag", "1b", 0.5, 0.5, 0], ["Ag", "2g", 0, 0.5, 0.6262], ["Zn", "1c", 0.5, 0.5, 0.5], ["In", "1d", 0, 0, 0.5], ["In", "2g", 0, 0.5, 0.8668]], "relaxed_in": "r²SCAN", "starting_structure": "a calculated one from the Alexandria database"}, "ground_state": {"method": "r²SCAN", "program": "dft", "energy_above_hull_meV_per_atom": 68, "magnetic_order": "none"}, "notes_on_the_results": {"notes": ["The free electrons' plasma energy is 5.23 eV (5.6 across c and 4.4 along c). The plasmon is given for light polarised across c, where the crystal conducts best. With the transitions between bands, the lowest plasmon lies at 9.49 eV, where that polarisation's ε₁ rises through zero and ε₂, with the free electrons' part, is 1.1.", "Up to 8 eV, the mean ε₂ of the transitions between bands has a local peak of 5.5 at 3.7 eV. For light polarised across c, the ε₂ of the transitions between bands is already over 1 at 0.3 eV, the lowest energy that is looked at, so no onset is given. A clear window, in which it stays under 1 just above the plasmon, is looked for only where the plasmon lies under 5 eV.", "At 633 nm, depending on the polarisation, it reflects 74% across c and 82% along c, a contrast of 8 points.", "Between 0.5 and 5 eV, a small sphere of it in water absorbs with its most prominent peak at 2.97 eV, where its cross-section for each volume is 90 μm² per μm³ and ε is −3.1 + 2.3i for the polarisation that absorbs most. The sphere's plasmon needs ε₁ near −3.5 and a small ε₂.", "From 3.24 eV to 3.63 eV, ε₁ is negative for one polarisation and positive for another. But to count as hyperbolic it has to be larger in size than ε₂ in both, and no such range is 0.05 eV wide. Within that stretch it comes nearest at 3.44 eV, where ε is −1.6 + 4.4i across c and 1.3 + 5.0i along c."]}, "run_times": {"this_property": ["r²SCAN single point with independent-particle optics (10 atoms, 256 k-points, 128-point k-mesh for the optics, 157 bands, k·p interpolation between the k-points): 2.2 min on 4 vCPUs (Intel Xeon)."]}}